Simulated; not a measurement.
{"formula": "Mn2O(PO4)2", "space_group": "Pnma", "property": "relaxed structure and formation energy", "method": {"name": "r²SCAN+U (U = 1.7 eV on Mn)", "program": "dft", "known_error": "On oxides and halides with a U in our tests, it missed measured formation enthalpies by 0.03 eV per atom and volumes by 1% on average. Its competing phases and elements may have used any of our builds. Put on one zero, their energies agreed within 0.13 meV per atom in nine of ten, but about one magnetic run in fifty ended in another state."}, "notes": ["The hull is built from a list of measured and predicted phases of these elements, in the same method. Most of those were relaxed by a learned potential and then loosely by DFT, which in a few left the potential's cell as it was.", "The energies of the metals with a U, and of O₂, F₂ and Cl₂, each have a shift that is fitted to measured formation enthalpies.", "A label such as Mn1 counts that element's sites, in the structure's order.", "The formation energy is relative to Mn's fitted energy, black P (measured enthalpies usually start from red P or else from white P, which lies higher) and O₂'s fitted energy.", "Its gap is called direct or indirect in the zone of the magnetic cell, which is twice as large as the crystal's primitive cell and folds its bands.", "In our tests on oxides, the gap in r²SCAN with a U missed measured ones by 0.5 eV on average, and was about as often too wide as too narrow.", "r²SCAN+U can choose the wrong magnetic order, or give one to a crystal that really has none."], "structure": {"cell": {"a": 13.591, "b": 6.089, "c": 7.53}, "sites": [["Mn", "4a", 0, 0, 0], ["Mn", "4c", 0.1241, 0.25, 0.3496], ["P", "4c", 0.3059, 0.25, 0.4145], ["P", "4c", 0.438, 0.25, 0.8529], ["O", "4c", 0.0109, 0.25, 0.4987], ["O", "4c", 0.0362, 0.25, 0.1446], ["O", "4c", 0.2154, 0.25, 0.5404], ["O", "4c", 0.2486, 0.25, 0.2358], ["O", "4c", 0.4956, 0.25, 0.666], ["O", "8d", 0.1312, 0.543, 0.9376], ["O", "8d", 0.1289, 0.5525, 0.3456]], "relaxed_in": "r²SCAN+U (U = 1.7 eV on Mn)", "before_relaxation": {"source": "a calculated one from the Materials Project", "space_group": "Pnma", "cell": {"a": 13.838, "b": 6.217, "c": 7.663}, "sites": [["Mn", "4a", 0, 0, 0], ["Mn", "4c", 0.125, 0.25, 0.354], ["P", "4c", 0.3104, 0.25, 0.3964], ["P", "4c", 0.4365, 0.25, 0.8545], ["O", "4c", 0.0145, 0.25, 0.5098], ["O", "4c", 0.047, 0.25, 0.1377], ["O", "4c", 0.2259, 0.25, 0.5328], ["O", "4c", 0.2473, 0.25, 0.2261], ["O", "4c", 0.4859, 0.25, 0.6623], ["O", "8d", 0.1263, 0.5454, 0.9076], ["O", "8d", 0.1289, 0.5541, 0.3556]]}}, "values": {"formation_energy_eV_per_atom": -2.091, "energy_above_hull_meV_per_atom": 69, "band_gap_eV": 0.86, "gap_is_direct": false, "least_direct_gap_eV": 0.9, "density_g_per_cm3": 3.37, "volume_Å3_per_atom": 11.98, "magnetic_order": "antiferromagnetic", "kind_of_order_is_decided_in_this_method": true, "net_moment_μB_per_formula_unit": 0.0, "dimensions_of_bonding": 3, "is_polar": false, "nearest_neighbours_Å": {"P–O": 1.49, "Mn–O": 1.84}, "neighbours": {"Mn1": "6 O (2 at 1.86, 2 at 1.94 and 2 at 1.97 Å) [MnO₆ octahedron, angles 76 to 104°]", "Mn2": "6 O (2 at 1.84, 3 at 1.90 and 1 at 1.95 Å) [MnO₆ octahedron, angles 76 to 101°]", "P1 and P2": "4 O at 1.49 to 1.61 Å", "O1, O3, O4, O6 and O7": "1 P at 1.49 to 1.55 Å and 1 Mn at 1.84 to 1.90 Å (P–O–Mn 93 to 168°)", "O2": "3 Mn (2 at 1.94 and 1 at 1.95 Å)", "O5": "1 P at 1.61 Å and 2 Mn at 1.97 Å"}, "shortest_distances_of_other_pairs_Å": {"Mn–Mn": 3.04}, "lowest_mixture_of_other_formulas": [{"formula": "MnPO4", "space_group": "P2_1/c", "share_of_atoms": 0.923, "formation_energy_eV_per_atom": -2.34, "structure_is_by_analogy": true}, {"formula": "O2", "share_of_atoms": 0.077}], "energy_above_that_mixture_meV_per_atom": 69}, "notes_on_the_results": {"notes": ["DFT reaches this structure both by itself and after a learned potential has taken the relaxation's first steps. No distortion of lower symmetry was looked for, except any that an order of spins or orbitals brings, so the crystal may be unstable against one.", "Through its 6 O, Mn1 shares edges with 2 Mn, and corners with 2 Mn (Mn–O–Mn 127°) and 4 P. Through its 6 O, Mn2 shares an edge with 1 P, and corners with 2 Mn (Mn–O–Mn 127°) and 3 P. Through its 4 O, P1 shares an edge with 1 Mn, and corners with 2 Mn. Through its 4 O, P2 shares corners with 5 Mn.", "No other structure of this formula was found to lie lower.", "Occupations of the d shells' natural orbitals, out of 1 for each spin, with U = 1.7 eV on Mn: Mn1, majority 0.99 × 3, 0.52, 0.47 and minority 0.32, 0.28, 0.15, 0.12, 0.07; Mn2, majority 0.99 × 3, 0.53, 0.42 and minority 0.32, 0.29, 0.14, 0.13, 0.11."]}, "run_times": {"relaxation_and_ground_state": ["The learned potential PET-OMat, first guess at the structure, which DFT may not use (52 atoms): 15 s on 4 vCPUs (Intel Xeon).", "r²SCAN+U single point, 38 runs: from 11 s (52 atoms, 36 k-points, light settings) to 83 s (104 atoms, 32 k-points, spin-polarised) on 16 vCPUs, summing to 19 min.", "r²SCAN+U single point, 8 runs (52 atoms, spin-polarised): from 37 s (18 k-points) to 4.0 min (64 k-points) on 4 vCPUs, summing to 14 min.", "r²SCAN+U relaxation (52 atoms, 36 k-points, spin-polarised, 6 steps): 6 s on one H100 GPU.", "r²SCAN+U relaxation (52 atoms, 18 k-points, spin-polarised, 7 steps): 88 s on 4 vCPUs (AMD EPYC 9R45).", "r²SCAN+U search for the lowest filling of the orbitals (52 atoms, 4 k-points, spin-polarised, light settings): 68 s on 4 vCPUs (Intel Xeon 6975P-C).", "r²SCAN+U single point with band energies, 3 runs (104 atoms, 32 k-points, spin-polarised): from 1.9 min (bands at 19 k-points) to 4.5 min (bands at 52 k-points) on 16 vCPUs, summing to 9.0 min.", "Together these used 8.5 vCPU-hours and 6 s of an H100."]}}